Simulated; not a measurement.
{"formula": "Fe2C2N3H3F5", "space_group": "C2/c", "property": "electric field gradients and quadrupole couplings", "method": {"name": "r²SCAN", "program": "dft", "known_error": "In our tests on 74 crystals, none a known magnet or with a U, 83 quadrupole couplings lay typically 10% from the measured ones, but small ones can be far off, and in four salts with nearly degenerate d orbitals Fe's Mössbauer splittings were mostly 1.6 to 3 times too large."}, "notes": ["The gradients are for atoms at rest. Vzz is the tensor's principal value of largest size. A coupling is the size of eQVzz/h, for the isotope's tabulated quadrupole moment Q (Stone, IAEA, INDC(NDS)-0833, 2021). A site's number counts its element's sites in the structure's order.", "The gradients are those of the magnetic state, whose order, uneven filling of the orbitals or slight distortion can give a site a gradient or an asymmetry that the structure's symmetry forbids. Where it makes a site's atoms differ, the largest is given. An NQR line leaves out the hyperfine field of that order, which would split it.", "Our tests had no ²H, and no ¹⁴N in a molecule. Where water or a CH₃, NH₃ or NH₄ group turns, a measured coupling is an average, and can be far smaller.", "The remaining notes are on the crystal's structure and ground state.", "Without a U, r²SCAN can turn an insulating oxide or halide with moments into a metal.", "r²SCAN can give a metal moments that are too large, or that the real one lacks, and can choose the wrong order."], "caution": "Some of these results are doubtful; see the notes after them.", "values": {"sites": {"Fe1": {"Vzz_1e21_V_per_m2": 10.4, "asymmetry": 0.24}, "Fe2": {"Vzz_1e21_V_per_m2": 9.96, "asymmetry": 0.21}, "C": {"Vzz_1e21_V_per_m2": -2.59, "asymmetry": 0.32}, "N1": {"Vzz_1e21_V_per_m2": -3.59, "asymmetry": 0.6, "Vzz_axis": "at 90° to the line to its nearest atom, an H", "isotope": "14N", "quadrupole_coupling_size_MHz": 1.77, "highest_NQR_line_MHz": 1.59}, "N2": {"Vzz_1e21_V_per_m2": -6.95, "asymmetry": 1.0, "isotope": "14N", "quadrupole_coupling_size_MHz": 3.43, "highest_NQR_line_MHz": 3.43}, "H1": {"Vzz_1e21_V_per_m2": 2.9, "asymmetry": 0.15, "isotope": "2H", "quadrupole_coupling_size_MHz": 0.2, "highest_NQR_line_MHz": 0.158}, "H2": {"Vzz_1e21_V_per_m2": 2.87, "asymmetry": 0.1, "isotope": "2H", "quadrupole_coupling_size_MHz": 0.199, "highest_NQR_line_MHz": 0.154}, "F1": {"Vzz_1e21_V_per_m2": 7.0, "asymmetry": 0.6}, "F2": {"Vzz_1e21_V_per_m2": 8.13, "asymmetry": 0.23}, "F3": {"Vzz_1e21_V_per_m2": 9.18, "asymmetry": 0.27}}}, "structure": {"cell": {"a": 11.699, "b": 9.462, "c": 7.479, "beta": 129.09}, "sites": [["Fe", "4a", 0, 0, 0], ["Fe", "4c", 0.25, 0.25, 0], ["C", "8f", 0.1177, 0.4552, 0.3818], ["N", "4e", 0, 0.3695, 0.25], ["N", "8f", 0.0755, 0.4122, 0.8345], ["H", "4e", 0, 0.2613, 0.25], ["H", "8f", 0.2294, 0.4193, 0.5071], ["F", "4e", 0, 0.076, 0.25], ["F", "8f", 0.1503, 0.139, 0.7091], ["F", "8f", 0.1522, 0.1386, 0.0878]], "relaxed_in": "r²SCAN", "starting_structure": "a measured one from the Crystallography Open Database"}, "ground_state": {"method": "r²SCAN", "program": "dft", "energy_above_hull_meV_per_atom": 98, "magnetic_order": "antiferromagnetic"}, "notes_on_the_results": {"notes": ["By Löwdin's projections, N1's p orbital along the axis of Vzz holds 1.45 electrons, and the two across it 1.26 each on average; N2's p orbital along the axis of Vzz holds 1.51 electrons, and the two across it 1.16 each on average. These counts move charge from anions to cations, so they compare only between sites with like neighbours, and to about 0.03 electron. In our tests such counts followed large changes of a gradient, but not always those of about 10%.", "At Fe1, Fe2, C, H1, H2, F1, F2 and F3, a coarser mesh of k-points may change the gradient by up to a quarter, or by 0.04 × 10²¹ V/m² where it is small.", "Where the asymmetry is near 1, Vzz's sign and axis say little.", "The remaining notes are on the crystal's structure and ground state.", "The crystal's relaxation began in space group Imma with 30 atoms in the primitive cell, and didn't keep that symmetry.", "The ground state's Fermi level lies about 0.3 eV above a gap of about 1.5 eV, with 2 electrons between them for every 30 atoms."]}, "run_times": {"this_property": ["r²SCAN single point with electric field gradients, 2 runs (30 atoms, spin-polarised): 1.8 min (180 k-points) and 2.5 min (320 k-points) on 16 vCPUs (AMD EPYC).", "r²SCAN single point (30 atoms, 360 k-points, spin-polarised): 3.4 min on 16 vCPUs (AMD EPYC).", "Together these used 2.0 vCPU-hours."]}}